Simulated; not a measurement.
{"film": "amorphous In–Zn oxide (In:Zn = 5:1)", "defect": "one N in place of an O", "series": "N atoms in place of O in amorphous In–Zn oxide (In:Zn = 5:1), from site to site", "method": "Plane-wave PAW DFT in our DFT code, at the one k-point (¼, ¼, ¼) and at the film's own fixed lattice. r²SCAN found the structures, with the middle of a smooth cutoff at 330 eV in the searches and then at 540 eV. HSE06, DD-PBE0 and HISS are single points at those structures, at 510 eV. DD-PBE0 has 1/ε∞ = 0.244 of exact exchange, by the film's calculated ε∞, and HISS is a double range-separated hybrid. An even number of electrons was relaxed without spin, and then tested for a lower magnetic state in r²SCAN, but not in the hybrids. \"HSE06, relaxed\" is no single point, but has each structure converged again in HSE06. At each charge DFT relaxed starting structures about the site. Where a first round of those gave a form of the wanted sort, with an even number of electrons, a learned potential proposed more. The lowest form of that sort was taken, which needn't be the lowest in the cell. Where hops were searched, it then settled, step by step, into any lower minimum that it reaches with its charge kept, either over less than 0.2 eV or, if that minimum is no hop away, by a way no higher than its lowest hop. The film wasn't annealed about it. At −1 it's the ion N³⁻ at the chosen O's site, or within 2.5 Å of it. At 0 that N has one hole, and at +1 it's bonded to a neighbouring O, wherever the two then lie. A lone N with two holes, or one that is bonded to several O, wasn't searched. A single hole counts as trapped if two atoms have at least 0.45 of its spin in r²SCAN, by Hirshfeld's moments. r²SCAN tends to spread a hole, and to distort the film too little about it. It may find none where a hybrid would, and the hybrids' single points may bind one too weakly. That, or a missed form, would make the correlation energy U too low. A formation energy has the Fermi level at the same method's conduction edge, counts N from ½N₂ and O from ½O₂ at rest, and has Kumagai and Oba's correction for a charge's images. A level (q/q′) is the Fermi level at which those charges' lowest forms tie. Unless they say otherwise, levels are counted from the same method's conduction edge in the perfect cell, with its atoms at rest, so a positive one is in the band. The valence edge is that cell's highest filled level, and a level under it means that the holes would rather be in the band. Two charges' forms may lie at different places, and what is calculated from both then includes the energy of that move. The edges are from a 2×2×2 mesh through Γ. Electrons that spread over more than a quarter of the atoms are the band's, and give no value. Atoms' charges and spins, lengths and harmonic wavenumbers are r²SCAN's, the last with all but the defect's own atoms held. A free energy adds the ideal gases, those atoms' modes and an O₂'s spin states, less the chosen O's three modes for each O of the film that those atoms include or replace, and no other change in the film's vibrations or edges. To see whether the glass itself had relaxed, each of r²SCAN's forms was undone and relaxed, which can miss a gain. A form one hop away wasn't, and may include one. It's the end of a hop that was recorded, and others may end lower. In, Ga and Zn count as bonded to O, F or N within 2.65, 2.35 and 2.5 Å, and to Cl within 0.35 more. Two anions are bonded within 2.1 Å, or 2.3 with Cl. A metal's count of O leaves out an added O₂. Its bond to O is broken or made if it passes that length by 0.15 Å on both sides. Coordinates are in Å from the middle of the defect's anions, or from the O that has most of a lone hole, as are a form's distances to the chosen site and to other forms. The film's change leaves out any atom that is added or taken out, with its bonds.", "film's_making": "The film is modelled by 7 cubic, periodic and stoichiometric cells of 174 atoms, with no surface and no hydrogen of their own. A learned potential cooled each from a melt, at 30 K/ps from 1,900 to 700 K, at no pressure. Most compositions were cooled more slowly, but those like this one then tend to crystallise. 1 more of this film's cells was dropped for beginning to crystallise. r²SCAN relaxed the cells to zero pressure, though a cube keeps a shear stress of about 1 GPa, and aged them: it put a vacancy (neutral, and +2) or a proton at each O, or a hydride beside each metal atom, relaxed, undid that and relaxed again, and kept any form that was over 0.04 eV lower with no O–O or metal–metal bond. A wider search can still find lower ones. A sputtered or ALD film isn't made so, and its structure may differ.", "known_errors": "At 30 sites of ten such defects in three compositions, r²SCAN's search was repeated with up to twice the starts and other random shakes. Of their 55 forms, 51 kept their energy within 0.05 eV. The other four differed by 0.3 to 0.5 eV (20 to 35% of r²SCAN's mean gap), two each way, so a search can miss a lower form. In cells four times as large, relaxed again in r²SCAN at the lower cutoff and with no new search, 55 formation energies moved by 0.13 eV, and 39 levels by 0.12 (root mean squares; both about 9% of that gap). Those of charged added O, of two holes and of two trapped electrons moved by up to 0.5. At the same structures, 16 r²SCAN levels differed in VASP by 0.04 eV, and 47 formation energies by 0.08 (root mean squares; 3 and 6% of that gap). From each method's conduction edge, 27 two-electron levels of added O, and of N, F or Cl in an O's place, lay on average 0.60 eV higher in r²SCAN than in the RPA with G₀W₀'s edge, and 0.42 higher in HSE06 (20 and 14% of G₀W₀'s gap). DD-PBE0's and HISS's differed from the RPA's by 2 and 4% of it (root mean squares).", "lab_check": "No energy or level of this defect in an amorphous film was compared with a measurement, so those and their trends with composition are unchecked. In crystals, the enthalpies of making Zn₃N₂, GaN and InN from their metals' oxides and N₂, with O₂ given off, were compared with measured ones, at 298 K and with r²SCAN's harmonic modes. HSE06's were 8% too low (0.39 eV for each N; a root mean square), which misses our bar of 0.2 eV, DD-PBE0's 8%, r²SCAN's 6% and HISS's 3%. HSE06's changes between metals were off by 22% of the measured changes, within our bar of 50%. In crystalline ZnO, the (0/−1) level's depth under the conduction edge was compared with a measured optical threshold. HSE06's was 45% too shallow (0.95 eV), which misses our bar of 0.3 eV, r²SCAN's 72%, DD-PBE0's 30% and HISS's 27%, though a threshold can overstate a level's depth. There HSE06 puts most of the neutral form's hole on N, as is observed. The level's change between oxides is unchecked. HSE06's gap of amorphous InGaZnO₄ is 21% under measured ones, and DD-PBE0's and HISS's are 8 to 9% over.", "cell": {"atoms": "In60 Zn12 O102", "side_Å": 13.24, "film's_density_g/cm³": 6.63}, "site": "cell 3, site 164 (In2Zn), an O that was chosen at random, apart from its cell's others", "that_O_in_the_perfect_film": {"its_metals_(and_how_many_O_each_has)": "Zn at 1.93 Å (5 O), In at 2.10 Å (5 O), In at 2.14 Å (6 O)", "Bader_charge_e": -1.29, "electron's_potential_energy_over_the_mean_at_O_eV": 0.74, "atoms_within_3.5_Å_of_it_xyz": "O 0.00 0.00 0.00; Zn 1.53 0.33 -1.13; In -0.64 1.81 0.83; In -0.75 -1.74 -0.99; O 1.11 -1.86 -1.91; O -2.02 -1.97 0.70; O 2.16 -1.09 1.67; O -1.78 2.23 -0.92; O -1.67 -0.57 -2.52; O 0.88 1.55 -2.53; O 2.57 1.73 0.07; O 0.68 1.70 2.52; Zn 2.24 -2.20 -0.12; In -0.28 -2.45 2.08; In -1.19 1.57 -2.77; O 0.51 -3.37 0.36; In 2.66 0.89 1.99; O 3.28 -0.71 -0.96"}, "cell's_gap_eV": {"r²SCAN": 0.94, "HSE06": 1.91, "DD-PBE0": 2.54, "HISS": 2.8, "HSE06, relaxed": 2.0}, "calculated_static_permittivity_in_the_correction": 15.4, "charges": [{"charge": "+1", "starting_structures": "33, of which 2 shared their charge with a band, or had no bond to hold it", "it_is": "N bonded to an O", "bonds": ["O–N at 1.531 Å"], "its_anions": [{"atom": "O", "its_metals_(and_how_many_O_each_has)": "In at 2.21 Å (5 O), In at 2.25 Å (6 O)", "Bader_charge_e": -0.91}, {"atom": "N", "its_metals_(and_how_many_O_each_has)": "Zn at 1.96 Å (3 O), In at 2.21 Å (4 O), In at 2.27 Å (5 O)", "Bader_charge_e": -0.89}], "from_the_chosen_site_Å": 1.1, "film's_change": {"furthest_move": "O by 1.21 Å", "move_over_0.5_Å": "4 O and 1 Zn", "bonds_broken": "7 In–O and 1 Zn–O", "bonds_made": "3 In–O"}, "atoms_within_3.5_Å_xyz": "O 0.39 -0.33 0.57; N -0.39 0.33 -0.57; Zn 1.02 0.83 -1.85; In 1.69 1.31 1.30; In -0.96 -1.99 1.27; In -1.30 2.24 0.09; In -1.33 -1.34 -1.78; Zn 1.59 -2.05 -1.36; O -0.08 2.28 1.86; O -0.13 -2.94 -0.49; O 2.11 2.13 -0.55; O -2.67 -1.52 -0.06; O 2.66 -0.31 -1.63; O -1.93 -0.55 2.59; O 0.46 -1.51 -2.87", "its_own_atoms'_wavenumbers_cm⁻¹": [750, 546, 529, 436, 276, 246], "highest_filled_Kohn–Sham_level,_where_it's_over_the_valence_edge_and_lies_at_the_defect,_from_the_conduction_edge_eV": {"r²SCAN": -0.36, "HSE06": -1.29, "DD-PBE0": -1.92, "HISS": -2.16, "HSE06, relaxed": -1.21}, "formation_energy_eV": {"r²SCAN": 4.39, "HSE06": 4.24, "DD-PBE0": 4.54, "HISS": 4.67, "HSE06, relaxed": 4.27}, "of_which_the_images'_correction_in_r²SCAN_eV": 0.06, "to_add_for_a_free_energy_eV": {"against": "1 bar of N₂ and 0.2 bar of O₂"}}, {"charge": "0", "starting_structures": "7, of which 1 shared their charge with a band, or had no bond to hold it", "its_anions": [{"atom": "N", "its_metals_(and_how_many_O_each_has)": "Zn at 1.93 Å (3 O), In at 2.15 Å (4 O), In at 2.21 Å (5 O)", "Bader_charge_e": -1.12, "spin": 0.8}], "atoms_with_at_least_0.1_of_the_hole's_spin": [{"atom": "N", "its_metals_(and_how_many_O_each_has)": "Zn at 1.93 Å (3 O), In at 2.15 Å (4 O), In at 2.21 Å (5 O)", "Bader_charge_e": -1.12, "spin": 0.8, "is_the_defect's_own_atom": true}], "from_the_chosen_site_Å": 0.03, "film's_change": {"furthest_move": "O by 0.11 Å"}, "atoms_within_3.5_Å_xyz": "N 0.00 0.00 0.00; Zn 1.55 0.38 -1.08; In -0.63 1.85 0.89; In -0.73 -1.83 -1.01; O 2.14 -1.07 1.64; O -2.03 -2.03 0.72; O -1.75 2.21 -0.92; O 1.14 -1.98 -1.92; O -1.64 -0.59 -2.51; O 0.90 1.54 -2.53; O 2.62 1.75 0.09; Zn 2.25 -2.22 -0.16; O 0.72 1.71 2.56; In -0.31 -2.52 2.09; In -1.17 1.55 -2.78; O 0.52 -3.42 0.38; In 2.71 0.90 2.00; O 3.28 -0.69 -0.99", "formation_energy_eV": {"r²SCAN": 4.48, "HSE06": 4.52, "DD-PBE0": 4.53, "HISS": 4.58, "HSE06, relaxed": 4.53}}, {"charge": "−1", "starting_structures": "25", "it_is": "a nitride ion", "its_anions": [{"atom": "N", "its_metals_(and_how_many_O_each_has)": "Zn at 1.94 Å (3 O), In at 2.15 Å (4 O), In at 2.17 Å (5 O), In at 2.18 Å (4 O)", "Bader_charge_e": -1.52}], "from_the_chosen_site_Å": 0.33, "film's_change": {"furthest_move": "In by 1.00 Å", "move_over_0.5_Å": "1 In, 1 O and 1 Zn", "bonds_broken": "2 In–O and 1 Zn–O", "bonds_made": "2 In–O"}, "atoms_within_3.5_Å_xyz": "N 0.00 0.00 0.00; Zn 1.43 0.55 -1.19; In -0.66 1.95 0.61; In -0.85 -1.52 -1.30; In 0.35 -1.48 1.56; O 2.34 -0.70 1.67; O -2.63 -1.40 -0.08; O 0.49 -3.06 0.07; O 0.97 -1.76 -2.38; O 0.70 2.00 2.35; O -1.14 -0.73 2.92; O -1.83 2.43 -1.13; O 2.57 1.97 -0.14; O -1.74 -0.25 -2.79; O 0.84 1.75 -2.67; Zn 2.20 -2.28 -0.95; O 3.16 -0.53 -1.21", "its_own_atoms'_wavenumbers_cm⁻¹": [594, 548, 456], "highest_filled_Kohn–Sham_level,_where_it's_over_the_valence_edge_and_lies_at_the_defect,_from_the_conduction_edge_eV": {"r²SCAN": -0.21, "HSE06": -1.01, "DD-PBE0": -1.64, "HISS": -1.76, "HSE06, relaxed": -1.09}, "formation_energy_eV": {"r²SCAN": 4.75, "HSE06": 4.58, "DD-PBE0": 4.31, "HISS": 4.44, "HSE06, relaxed": 4.53}, "of_which_the_images'_correction_in_r²SCAN_eV": 0.08, "to_add_for_a_free_energy_eV": {"against": "1 bar of N₂ and 0.2 bar of O₂", "100 °C": -0.05}}], "between_the_charges'_forms_in_r²SCAN_Å": {"+1 and 0": 1.1, "+1 and −1": 0.8, "0 and −1": 0.3}, "levels_from_the_conduction_edge_eV": {"(+1/−1)": {"r²SCAN": 0.18, "HSE06": 0.17, "DD-PBE0": -0.11, "HISS": -0.11, "HSE06, relaxed": 0.13}, "(+1/0)": {"r²SCAN": 0.09, "HSE06": 0.28, "DD-PBE0": -0.01, "HISS": -0.09, "HSE06, relaxed": 0.26}, "(0/−1)": {"r²SCAN": 0.27, "HSE06": 0.05, "DD-PBE0": -0.22, "HISS": -0.14, "HSE06, relaxed": 0.0}}, "those_levels_over_the_valence_edge_eV": {"(+1/−1)": {"r²SCAN": 1.12, "HSE06": 2.08, "DD-PBE0": 2.43, "HISS": 2.69, "HSE06, relaxed": 2.13}, "(+1/0)": {"r²SCAN": 1.03, "HSE06": 2.19, "DD-PBE0": 2.53, "HISS": 2.71, "HSE06, relaxed": 2.25}, "(0/−1)": {"r²SCAN": 1.22, "HSE06": 1.96, "DD-PBE0": 2.32, "HISS": 2.66, "HSE06, relaxed": 2.0}}, "correlation_energy_U,_the_second_electron's_level_less_the_first's_eV": {"r²SCAN": 0.19, "HSE06": -0.23, "DD-PBE0": -0.21, "HISS": -0.05, "HSE06, relaxed": -0.25}, "stablest_of_these_charges_at_the_conduction_edge,_before_any_hop": {"r²SCAN": "+1", "HSE06": "+1", "DD-PBE0": "−1", "HISS": "−1", "HSE06, relaxed": "+1"}, "those_methods_agree_on_it": false, "formation_energy_of_this_site's_bare_vacancy,_before_any_settling_elsewhere,_by_charge_eV": {"+2": {"r²SCAN": 1.78, "HSE06": 1.82, "DD-PBE0": 2.39, "HISS": 2.81, "HSE06, relaxed": 1.87}, "0": {"r²SCAN": 3.54, "HSE06": 3.27, "DD-PBE0": 3.29, "HISS": 3.7, "HSE06, relaxed": 3.28}}, "energy_of_filling_it_from_½N₂,_with_electrons_at_the_conduction_edge_eV": {"from charge 0 to −1": {"r²SCAN": 1.21, "HSE06": 1.31, "DD-PBE0": 1.02, "HISS": 0.74, "HSE06, relaxed": 1.25}, "from charge +2 to −1": {"r²SCAN": 2.97, "HSE06": 2.75, "DD-PBE0": 1.92, "HISS": 1.63, "HSE06, relaxed": 2.66}}, "notes": ["At charge −1, in r²SCAN, the highest filled level lies over the conduction edge or within 0.3 eV of it, so in a larger cell the band may take its electrons."], "note_on_the_runs": "A run of rough relaxations has up to four, with the time of all and the steps of the longest.", "run_times": ["rough r²SCAN relaxations of a search, in our DFT code, 38 runs (174 atoms): 155 to 1,855 s each on 4 vCPUs (AMD EPYC, Intel Xeon).", "relaxations with a learned potential, and not DFT, 2 runs (174 atoms): 6 to 7 s each on one shared H100.", "r²SCAN relaxation and single point, in our DFT code, 4 runs (174 atoms): 207 to 391 s each on 8 vCPUs (AMD EPYC, AMD EPYC 9755).", "single points in HSE06, DD-PBE0, HISS, with the search for lower states, in our DFT code, 4 runs (174 atoms): 44 to 105 s each on one H100.", "HSE06 relaxation and single point, in our DFT code, 4 runs (174 atoms): 23 to 50 s each on one H100.", "r²SCAN force constants by finite differences, in our DFT code, 3 runs (174 atoms): 181 to 808 s each on 8 vCPUs (AMD EPYC, AMD EPYC 9755).", "the molecule N₂ in each method, with its modes, in our DFT code (2 atoms): 167 s on 8 vCPUs (AMD EPYC).", "the molecule O₂ in each method, in our DFT code (2 atoms): 76 s on one H200.", "rough r²SCAN relaxations of a search, in our DFT code (174 atoms): 53 s on 8 vCPUs (AMD EPYC).", "single points in r²SCAN, HSE06, DD-PBE0, HISS, with the search for lower states, in our DFT code (174 atoms): 148 s on one H100.", "single points in HSE06, with the search for lower states, in our DFT code (174 atoms): 44 s on one H100."]}